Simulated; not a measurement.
{"subject": "A step of wet etching: the B–O bond of BF₂–OSi(OH)₃, attacked in water by H₃PO₄ with H₃O⁺, with 3 further water molecules", "context": "The cluster is a free molecule that stands for one site of borosilicate glass, with no lattice to hold it. The etchant is met in hot phosphoric acid. Clusters and etchants are crossed systematically, so this needn't be a workable etch, and one step's rate isn't a film's etch rate.", "cluster_smiles": "O[Si](O)(O)[O:2][B:1](F)F", "etchant_smiles": "[OH:3]P(O)(O)=O.[OH3+]", "numbered_atoms": "1 is the centre, 2 leaves it, and 3 or an atom like it attacks. Protons on N, O, S and halogens are free to move, so the names are of the starting forms.", "total_charge": 1, "method": {"search": "A learned potential (OrbMol-v2), with a correction for the solvent that we fitted to DFT, searched at random for the complexes, intermediates and saddles, with protons passing directly or by way of the other molecules. It kept only paths on which the named etchant breaks the named bond, though a water may bind the centre too, and which leave the cluster's other bonds whole. So an attack by another of the molecules, on another bond or on a capping group may be faster. Most of that search ran on a quicker network that we taught to copy the potential, which then refined the lowest. All structures are closed shells, so no path by way of radicals, or of the solid's own electrons and holes, was searched.", "structures_and_vibrations": "B3LYP-D4 in PySCF, in a C-PCM continuum of water with SMD's radii (but at least 2 Å for metals), then converged the lowest candidates, followed each saddle downhill to both its ends by relaxations in short steps, and gave the vibrations, by differences of its forces. Its basis is def2-SVP on H to F, and def2-TZVP on heavier atoms without the main groups' f functions, with diffuse functions on N, chalcogens and halogens. Every structure, vibration and energy here is from DFT or beyond. ", "energies": "Final energies are single points by PySCF, in the def2-TZVPD basis with density fitting, in SMD's continuum of water at 25 °C, with SMD18's radii for Br and I and at least 2 Å for each metal. Elements past Kr have def2's scalar-relativistic core potentials, and there is no other relativity, no spin–orbit coupling and no counterpoise correction. The second continuum is C-PCM, with 1.2 times the van der Waals radii (1.32 Å for H, and at least 2.4 Å for metals) and no surface tensions. The values in a vacuum are on the same structures. There most ions with two or more negative charges don't bind their last electrons, which only the basis holds in. CCSD(T) is a composite estimate of its basis limit in a vacuum, with ωB97M-V's solvation energy added: Hartree–Fock in quadruple zeta, MP2's correlation extrapolated from triple and quadruple zeta (both by PySCF), and Psi4's DLPNO-CCSD(T) less its local MP2 in triple zeta, with its normal cut-offs, but for a tight one on pairs and looser ones on triples. The bases are jun-cc-pV(n+d)Z for H, B to F and Al to Cl, cc-pwCVnZ for the d block, and aug-cc-pwCVnZ less its highest diffuse shell for the heavier p block, with core potentials from Cu on. The d block's outer cores and the heavier p block's d shells are correlated, and other cores are frozen. On 14 small reactions of ours, the local approximation was 0.014 eV (0.6% of their mean size) from canonical CCSD(T) on average, and at most 0.04 eV (3%), and bound every complex a little too weakly.", "charges_and_bond_orders": "Charges, Wiberg's bond orders (both in intrinsic atomic orbitals) and frontier levels are ωB97M-V's in SMD. Atoms are numbered by their lines in that point's own structure, and angles are in degrees.", "free_energies": "A free energy adds to each method's energy the zero-point and thermal terms of a rigid rotor and harmonic oscillator, with Grimme's free-rotor entropy for soft modes, at 1 mol/L. Each state is the lowest arrangement that was found for it, with no symmetry number or entropy of conformers, so values are for one bond. Changes of conformer and of hydrogen bonds, the moves of protons away from an intermediate's centre or within the reactants' and products' complexes, and a metal's uptake of water are all taken to be fast.", "barriers_and_rates": "The barrier is the largest rise in free energy along the path, from the separate reactants, their complex, or any intermediate that is reached before that rise's top. B3LYP-D4, with estimated thermal terms, judges which minima off the path are so reached. But where such a minimum seemed deep enough to raise the barrier, and its way in lay within about 30 kJ/mol of that top, ωB97M-V at 25 °C settles it for all methods. Every method's barrier is along the path that is lowest by ωB97M-V, which needn't be its own lowest. Rates are Eyring's, with no tunnelling or recrossing. The continuum is that of pure water at 25 °C at every temperature, which is a rough stand-in for a hot or concentrated bath, and its own entropy is counted in the energy. Bringing molecules together costs a gas's entropy here, so a barrier from the separate reactants probably grows too fast with temperature, by roughly 15 kJ/mol in 100 K, and these rates give no reliable activation energy."}, "known_errors": "These calculations missed their check against measurements, in every method. On 31 measured rates of molecules in water, ωB97M-V's barriers are 13 kJ/mol (17%) off on average, which is over a hundredfold in rate. It orders 49 of 53 clearly different pairs of molecules' rates rightly, but its differences are about as far off as the measured ones are large. Against 19 etch rates of Si, Ge and their compounds, each taken as one site's barrier, it's 27 kJ/mol (30%) off, and orders only 16 of 21 clear pairs rightly, so it doesn't predict selectivities. Its 22 activation energies are 30 kJ/mol (51%) too low on average. No molecule tested an oxidation, fluoride's attack on Si, or any bond of Si or Ge but Si–O, and nothing tested HfO₂, ZrO₂, a low-k film or any III–V compound but AlN. For four reactions of fluoroborates, ωB97M-V's barriers are 16 kJ/mol (17%) off on average. In our own tests, three new searches in place of the one, with an earlier and less thorough way of following them up, moved 102 barriers by 4 kJ/mol (6%) on average, 13 of them by over 10, and by at most 26. Converging and vibrating the structures again in a triple-zeta basis on every atom moved 21 smaller cases' barriers by 1.2 kJ/mol (1.4%) on average, and by at most 4. The forces leave out the grid's response. Adding it, on a finer grid, moved 34 structures' free energies by 0.3 kJ/mol on average (0.4% of a typical barrier), and by at most 3.", "separate_reactants": {"about": "The zero of every level is the cluster alone at 1 mol/L, and the etchant together with its waters at 1 mol/L, each in the continuum. That leaves out the coming together of H₃PO₄ and H₃O⁺ from a dilute bath, whose free energy is +10 kJ/mol by ωB97M-V at 1 mol/L, from three waters round each. The etchant's waters are arranged as in a further search, for forms with fewer hydrogen bonds, whose softer vibrations lower the free energy. ", "cluster": {"centre": "B6", "centre's_charge": 1.18, "centre's_neighbours": [{"atoms": "B6–O5", "group": "O(Si), which leaves", "length_ang": 1.337, "bond_order": 1.03, "charge": -0.87, "hydrogen_bonds_accepted": 0}, {"atoms": "B6–F7", "group": "F", "length_ang": 1.334, "bond_order": 0.87, "charge": -0.44, "hydrogen_bonds_accepted": 0, "angle_from_the_leaving_atom": 121}, {"atoms": "B6–F8", "group": "F", "length_ang": 1.338, "bond_order": 0.86, "charge": -0.44, "hydrogen_bonds_accepted": 0, "angle_from_the_leaving_atom": 123}], "highest_filled_eV": -11.896, "lowest_empty_eV": 0.485}, "etchant_with_its_waters": {"molecules": "H₄PO₄⁺ + 4 H₂O", "highest_filled_eV": -12.009, "imaginary_modes_counted_as_real_per_cm": ["22i"]}}, "mechanism": "associative: the centre takes a new group, and the bond breaks afterwards", "lowest_path_found": [{"point": "the reactants' complex", "molecules": "BSiH₃O₄F₂ + H₃PO₄ + H₃O⁺ + 3 H₂O", "free_energy_at_25_C_kJ_per_mol": {"ωB97M-V": 23.4, "PBE0-D3(BJ)": 19.5, "r²SCAN-D4": 17.8, "LC-ωPBE-D3(BJ)": 28.4, "ωB97M-V in C-PCM": 33.6}, "energy_without_thermal_terms_by_ωB97M-V_kJ_per_mol": -70.5, "centre": "B6", "centre's_charge": 1.12, "centre's_neighbours": [{"atoms": "B6–O5", "group": "O(Si), which leaves", "length_ang": 1.34, "bond_order": 1.01, "charge": -0.87, "hydrogen_bonds_accepted": 0}, {"atoms": "B6–F7", "group": "F", "length_ang": 1.337, "bond_order": 0.86, "charge": -0.44, "hydrogen_bonds_accepted": 0, "angle_from_the_leaving_atom": 120}, {"atoms": "B6–F8", "group": "F", "length_ang": 1.339, "bond_order": 0.85, "charge": -0.44, "hydrogen_bonds_accepted": 0, "angle_from_the_leaving_atom": 123}]}, {"point": "saddle 1", "what": "Between the two ends of its descents, B6–O9 forms and H21 moves from O9 to O17.", "unstable_mode_per_cm": "200i", "that_mode_mostly_changes": ["B6–O9"], "free_energy_at_25_C_kJ_per_mol": {"ωB97M-V": 36.5, "PBE0-D3(BJ)": 32.0, "r²SCAN-D4": 27.3, "LC-ωPBE-D3(BJ)": 40.4, "ωB97M-V in C-PCM": 47.2}, "energy_without_thermal_terms_by_ωB97M-V_kJ_per_mol": -57.0, "centre": "B6", "centre's_charge": 1.08, "centre's_neighbours": [{"atoms": "B6–O5", "group": "O(Si), which leaves", "length_ang": 1.366, "bond_order": 0.93, "charge": -0.88, "hydrogen_bonds_accepted": 0}, {"atoms": "B6–F7", "group": "F", "length_ang": 1.354, "bond_order": 0.82, "charge": -0.46, "hydrogen_bonds_accepted": 0, "angle_from_the_leaving_atom": 118}, {"atoms": "B6–F8", "group": "F", "length_ang": 1.355, "bond_order": 0.82, "charge": -0.46, "hydrogen_bonds_accepted": 0, "angle_from_the_leaving_atom": 120}, {"atoms": "B6–O9", "group": "OH(P)", "length_ang": 1.97, "bond_order": 0.28, "charge": -0.79, "hydrogen_bonds_accepted": 0, "angle_from_the_leaving_atom": 103}], "other_changing_bonds": [{"atoms": "O9–H21", "length_ang": 1.049, "bond_order": 0.6}, {"atoms": "O17–H21", "length_ang": 1.472, "bond_order": 0.21}]}, {"point": "intermediate 1", "what": "an adduct", "molecules": "BSiH₅PO₈F₂⁻ + 2 H₃O⁺ + 2 H₂O", "free_energy_at_25_C_kJ_per_mol": {"ωB97M-V": -7.3, "PBE0-D3(BJ)": -13.2, "r²SCAN-D4": -15.3, "LC-ωPBE-D3(BJ)": -6.7, "ωB97M-V in C-PCM": 15.5}, "energy_without_thermal_terms_by_ωB97M-V_kJ_per_mol": -117.7, "centre": "B6", "centre's_charge": 1.0, "centre's_neighbours": [{"atoms": "B6–O5", "group": "O(Si), which leaves", "length_ang": 1.428, "bond_order": 0.8, "charge": -0.91, "hydrogen_bonds_accepted": 0}, {"atoms": "B6–F7", "group": "F", "length_ang": 1.403, "bond_order": 0.74, "charge": -0.5, "hydrogen_bonds_accepted": 0, "angle_from_the_leaving_atom": 113}, {"atoms": "B6–F8", "group": "F", "length_ang": 1.447, "bond_order": 0.66, "charge": -0.49, "hydrogen_bonds_accepted": 1, "angle_from_the_leaving_atom": 111}, {"atoms": "B6–O12", "group": "O(P)", "length_ang": 1.487, "bond_order": 0.7, "charge": -0.86, "hydrogen_bonds_accepted": 0, "angle_from_the_leaving_atom": 111}]}, {"point": "saddle 2", "what": "Between the two ends of its descents, H26 moves from O17 to O5.", "unstable_mode_per_cm": "596i", "that_mode_mostly_changes": ["O5–H26", "O17–H26"], "free_energy_at_25_C_kJ_per_mol": {"ωB97M-V": 11.2, "PBE0-D3(BJ)": 7.1, "r²SCAN-D4": 3.0, "LC-ωPBE-D3(BJ)": 8.8, "ωB97M-V in C-PCM": 37.9}, "energy_without_thermal_terms_by_ωB97M-V_kJ_per_mol": -76.1, "centre": "B6", "centre's_charge": 1.02, "centre's_neighbours": [{"atoms": "B6–O5", "group": "O(Si), which leaves", "length_ang": 1.494, "bond_order": 0.68, "charge": -0.83, "hydrogen_bonds_accepted": 1}, {"atoms": "B6–F7", "group": "F", "length_ang": 1.398, "bond_order": 0.75, "charge": -0.5, "hydrogen_bonds_accepted": 0, "angle_from_the_leaving_atom": 107}, {"atoms": "B6–F8", "group": "F", "length_ang": 1.393, "bond_order": 0.75, "charge": -0.5, "hydrogen_bonds_accepted": 0, "angle_from_the_leaving_atom": 111}, {"atoms": "B6–O12", "group": "O(P)", "length_ang": 1.482, "bond_order": 0.71, "charge": -0.86, "hydrogen_bonds_accepted": 0, "angle_from_the_leaving_atom": 111}], "other_changing_bonds": [{"atoms": "O5–H26", "length_ang": 1.235, "bond_order": 0.37}, {"atoms": "O17–H26", "length_ang": 1.187, "bond_order": 0.44}]}, {"point": "intermediate 2", "what": "an adduct", "molecules": "BSiH₆PO₈F₂ + H₃O⁺ + 3 H₂O", "free_energy_at_25_C_kJ_per_mol": {"ωB97M-V": 4.0, "PBE0-D3(BJ)": 0.3, "r²SCAN-D4": -1.9, "LC-ωPBE-D3(BJ)": 2.9, "ωB97M-V in C-PCM": 23.3}, "energy_without_thermal_terms_by_ωB97M-V_kJ_per_mol": -93.6, "centre": "B6", "centre's_charge": 1.03, "centre's_neighbours": [{"atoms": "B6–O5", "group": "OH(Si), which leaves", "length_ang": 1.554, "bond_order": 0.59, "charge": -0.76, "hydrogen_bonds_accepted": 0}, {"atoms": "B6–F7", "group": "F", "length_ang": 1.387, "bond_order": 0.76, "charge": -0.49, "hydrogen_bonds_accepted": 0, "angle_from_the_leaving_atom": 106}, {"atoms": "B6–F8", "group": "F", "length_ang": 1.385, "bond_order": 0.77, "charge": -0.49, "hydrogen_bonds_accepted": 0, "angle_from_the_leaving_atom": 107}, {"atoms": "B6–O12", "group": "O(P)", "length_ang": 1.45, "bond_order": 0.76, "charge": -0.86, "hydrogen_bonds_accepted": 0, "angle_from_the_leaving_atom": 109}]}, {"point": "saddle 3", "what": "Between the two ends of its descents, B6–O5 breaks.", "unstable_mode_per_cm": "58i", "that_mode_mostly_changes": ["O5–B6"], "free_energy_at_25_C_kJ_per_mol": {"ωB97M-V": 44.2, "PBE0-D3(BJ)": 40.9, "r²SCAN-D4": 35.9, "LC-ωPBE-D3(BJ)": 49.5, "ωB97M-V in C-PCM": 57.8}, "energy_without_thermal_terms_by_ωB97M-V_kJ_per_mol": -49.5, "centre": "B6", "centre's_charge": 1.11, "centre's_neighbours": [{"atoms": "B6–O5", "group": "OH(Si), which leaves", "length_ang": 2.249, "bond_order": 0.16, "charge": -0.83, "hydrogen_bonds_accepted": 1}, {"atoms": "B6–F7", "group": "F", "length_ang": 1.334, "bond_order": 0.86, "charge": -0.43, "hydrogen_bonds_accepted": 0, "angle_from_the_leaving_atom": 94}, {"atoms": "B6–F8", "group": "F", "length_ang": 1.335, "bond_order": 0.87, "charge": -0.43, "hydrogen_bonds_accepted": 0, "angle_from_the_leaving_atom": 93}, {"atoms": "B6–O12", "group": "O(P)", "length_ang": 1.369, "bond_order": 0.92, "charge": -0.83, "hydrogen_bonds_accepted": 0, "angle_from_the_leaving_atom": 99}]}, {"point": "the products' complex", "molecules": "BH₄PO₅F₂ + SiH₄O₄ + H₃O⁺ + 2 H₂O", "free_energy_at_25_C_kJ_per_mol": {"ωB97M-V": -0.8, "PBE0-D3(BJ)": -6.3, "r²SCAN-D4": -7.6, "LC-ωPBE-D3(BJ)": -1.1, "ωB97M-V in C-PCM": 17.1}, "energy_without_thermal_terms_by_ωB97M-V_kJ_per_mol": -105.0, "centre": "B6", "centre's_charge": 1.04, "centre's_neighbours": [{"atoms": "B6–O5", "group": "OH(Si), which leaves", "length_ang": 4.296, "bond_order": 0, "charge": -0.87, "hydrogen_bonds_accepted": 1}, {"atoms": "B6–F7", "group": "F", "length_ang": 1.389, "bond_order": 0.77, "charge": -0.49, "hydrogen_bonds_accepted": 0}, {"atoms": "B6–F8", "group": "F", "length_ang": 1.407, "bond_order": 0.72, "charge": -0.48, "hydrogen_bonds_accepted": 1}, {"atoms": "B6–O13", "group": "O(P)", "length_ang": 1.465, "bond_order": 0.73, "charge": -0.86, "hydrogen_bonds_accepted": 0}, {"atoms": "B6–O15", "group": "OH₂", "length_ang": 1.499, "bond_order": 0.66, "charge": -0.62, "hydrogen_bonds_accepted": 0}]}], "barrier": {"at_25_C_kJ_per_mol": {"ωB97M-V": 51.5, "PBE0-D3(BJ)": 54.0, "r²SCAN-D4": 51.2, "LC-ωPBE-D3(BJ)": 56.2, "ωB97M-V in C-PCM": 57.8}, "range_over_the_methods_kJ_per_mol": 6.6, "that_range_as_percent_of_ωB97M-V's_barrier": 13, "by_ωB97M-V_it_runs": "from intermediate 1 to saddle 3", "its_parts_by_ωB97M-V_kJ_per_mol": {"energy_in_a_vacuum": 22.5, "the_continuum": 45.7, "zero_point_energy": -11.7, "thermal_enthalpy": 3.6, "minus_T_times_entropy": -8.6}, "the_same_rise_by_the_structures'_B3LYP-D4_kJ_per_mol": 59.7}, "rates": [{"celsius": 25, "barrier_by_ωB97M-V_kJ_per_mol": 51.5, "log10_of_the_rate_per_second_with_1_mol_per_L_of_etchant_with_its_parts_together": {"ωB97M-V": 3.8, "PBE0-D3(BJ)": 3.3, "r²SCAN-D4": 3.8, "LC-ωPBE-D3(BJ)": 2.9, "ωB97M-V in C-PCM": 2.7}}, {"celsius": 80, "barrier_by_ωB97M-V_kJ_per_mol": 58.2, "log10_of_the_rate_per_second_with_1_mol_per_L_of_etchant_with_its_parts_together": {"ωB97M-V": 4.3, "PBE0-D3(BJ)": 4.8, "r²SCAN-D4": 5.5, "LC-ωPBE-D3(BJ)": 3.5, "ωB97M-V in C-PCM": 2.2}}, {"celsius": 160, "barrier_by_ωB97M-V_kJ_per_mol": 78.4, "log10_of_the_rate_per_second_with_1_mol_per_L_of_etchant_with_its_parts_together": {"ωB97M-V": 3.5, "PBE0-D3(BJ)": 3.9, "r²SCAN-D4": 4.5, "LC-ωPBE-D3(BJ)": 2.9, "ωB97M-V in C-PCM": 1.9}}], "net_reaction": {"about": "That bond's reaction with the neutral reagent, between separate molecules in the continuum with no explicit water, each at 1 mol/L but for water, which is pure. Against eight measured equilibria, ωB97M-V's net reactions are 28 kJ/mol (109%) too favourable for the four in which HF replaces a borate's OH, and 6 (47%) off on average for the rest.", "smiles": "O=P(O)(O)O + O[Si](O)(O)OB(F)F >> O=P(O)(O)OB(F)F + O[Si](O)(O)O", "free_energy_at_25_C_kJ_per_mol": {"ωB97M-V": 18.0, "PBE0-D3(BJ)": 18.5, "r²SCAN-D4": 18.2, "LC-ωPBE-D3(BJ)": 18.6, "CCSD(T)": 17.7, "ωB97M-V in C-PCM": 21.6}, "energy_without_thermal_terms_by_ωB97M-V_kJ_per_mol": 19.8}, "other_saddles_or_held_points": {"about": "These are the structures' own B3LYP-D4 energies, with no thermal terms, above the reactants' complex. None is on the paths above.", "list": [{"between": ["the products' complex", "intermediate 1"], "is_a_saddle": false, "energy_kJ_per_mol": 35.0, "changing_bonds_ang": ["O–B 3.13"]}]}, "starts_in_the_search": 8934, "series": ["B–OSi(OH)₃, with OH or F on the centre, in which what changes is the number of F groups on the centre", "BF₂–OSi(OH)₃ with each etchant"], "structures_ang": {"the separate cluster": ["O -1.781 0.660 1.053", "Si -0.411 -0.077 0.591", "O 0.725 0.113 1.736", "O -0.546 -1.670 0.285", "O -0.028 0.740 -0.793", "B 0.957 0.749 -1.697", "F 0.916 1.581 -2.739", "F 2.023 -0.056 -1.617", "H -2.229 0.372 1.863", "H 1.533 -0.423 1.716", "H -1.158 -1.988 -0.396"], "the reactants' complex": ["O -0.339 -1.859 -1.842", "Si 0.248 -2.271 -0.398", "O -0.680 -1.661 0.811", "O 0.285 -3.895 -0.409", "O 1.765 -1.692 -0.119", "B 2.662 -0.823 -0.602", "F 3.618 -0.330 0.192", "F 2.763 -0.536 -1.907", "O 1.597 1.416 2.052", "P 0.801 2.042 0.867", "O 1.456 3.464 0.667", "O -0.659 2.230 1.089", "O 1.140 1.153 -0.376", "O 0.693 -0.858 2.980", "O -2.317 0.366 0.653", "O -0.469 0.798 -2.346", "O -3.140 0.921 -1.762", "H -0.381 -0.904 -2.101", "H -0.218 -1.417 1.658", "H 0.523 -4.382 0.394", "H 1.264 0.530 2.409", "H 2.413 3.472 0.487", "H -1.664 1.142 0.844", "H -0.210 1.151 -3.211", "H 1.403 -1.474 3.227", "H 0.169 -0.729 3.788", "H -1.749 -0.471 0.647", "H -2.687 0.520 -0.277", "H 0.478 1.132 -1.150", "H -1.433 0.982 -2.234", "H -3.667 1.736 -1.800", "H -3.662 0.248 -2.230"], "saddle 1": ["O 0.743 2.837 -0.754", "Si 1.390 1.957 -1.976", "O 2.556 2.858 -2.647", "O 0.272 1.449 -3.067", "O 1.903 0.557 -1.361", "B 2.027 -0.241 -0.260", "F 2.836 -1.322 -0.357", "F 1.942 0.305 0.977", "O 0.318 -1.220 -0.208", "P -0.995 -1.164 -1.115", "O -0.491 -1.038 -2.585", "O -1.888 -0.052 -0.672", "O -1.639 -2.572 -1.083", "O -2.304 -3.313 1.252", "O -0.312 0.746 3.085", "O -1.125 1.806 0.838", "O -0.144 -1.834 2.192", "H 0.630 3.798 -0.845", "H 2.956 2.598 -3.492", "H -0.250 2.068 -3.602", "H 0.150 -1.502 0.788", "H -0.266 -0.107 -2.879", "H -1.455 1.022 0.241", "H -1.595 -2.873 1.774", "H -2.191 -4.265 1.404", "H -1.942 -2.916 -0.150", "H -0.912 0.950 3.822", "H 0.562 1.062 3.369", "H -0.375 2.239 0.335", "H -0.772 1.425 1.710", "H 0.589 -2.304 2.620", "H -0.217 -0.956 2.645"], "intermediate 1": ["O -3.083 -0.043 -2.240", "Si -2.110 0.145 -0.944", "O -1.940 1.771 -0.757", "O -2.747 -0.560 0.402", "O -0.650 -0.504 -1.050", "B 0.332 -0.756 -2.056", "F -0.153 -1.531 -3.120", "F 0.819 0.486 -2.616", "O 1.013 -2.498 0.797", "P 2.015 -1.638 -0.035", "O 2.383 -0.344 0.636", "O 1.504 -1.469 -1.482", "O 3.316 -2.516 -0.151", "O -0.861 -1.288 2.174", "O 0.750 0.714 2.353", "O 0.092 2.670 0.756", "O 2.037 1.833 -0.698", "H -3.414 -0.925 -2.466", "H -2.713 2.350 -0.855", "H -3.632 -0.308 0.708", "H 0.266 -2.037 1.300", "H 0.405 1.511 1.828", "H 3.231 -3.346 -0.653", "H -1.178 -1.743 2.970", "H -1.654 -1.076 1.616", "H 2.290 0.994 -0.172", "H 1.469 0.304 1.765", "H 0.022 0.000 2.376", "H 0.017 3.590 1.056", "H -0.724 2.456 0.232", "H 1.292 2.277 -0.151", "H 1.607 1.481 -1.523"], "saddle 2": ["O 1.545 -1.972 -1.777", "Si 0.333 -1.483 -0.823", "O 0.746 -1.733 0.738", "O -1.008 -2.252 -1.291", "O 0.140 0.177 -1.008", "B -1.065 1.003 -1.322", "F -0.643 2.332 -1.418", "F -1.652 0.581 -2.513", "O -3.408 1.266 1.816", "P -1.963 0.923 1.288", "O -0.921 1.862 1.799", "O -2.084 0.864 -0.254", "O -1.704 -0.518 1.833", "O 3.827 -0.382 -1.548", "O 1.508 1.563 1.974", "O -2.982 -2.421 0.619", "O 2.188 1.412 -0.641", "H 2.404 -1.492 -1.745", "H 0.144 -1.373 1.413", "H -1.754 -2.369 -0.657", "H -3.778 2.122 1.532", "H 1.897 1.568 1.057", "H -2.277 -1.260 1.441", "H 4.514 -0.702 -0.940", "H 4.289 -0.173 -2.377", "H 1.164 0.850 -0.857", "H 0.436 1.682 1.888", "H 1.877 2.323 2.460", "H -3.055 -3.269 1.089", "H -3.883 -2.201 0.331", "H 2.939 0.816 -0.981", "H 2.226 2.256 -1.125"], "intermediate 2": ["O -1.054 1.788 -1.429", "Si 0.532 1.678 -1.676", "O 1.332 2.756 -0.766", "O 0.938 1.854 -3.229", "O 1.030 0.133 -1.157", "B 1.621 -0.276 0.221", "F 1.502 -1.657 0.284", "F 2.942 0.138 0.245", "O -1.568 0.227 0.691", "P -0.570 0.323 1.815", "O -0.692 -0.864 2.824", "O 0.892 0.405 1.273", "O -0.738 1.574 2.711", "O 0.039 -1.875 -2.378", "O -1.817 -2.016 -0.477", "O 0.213 3.692 1.666", "O -1.037 -3.254 1.690", "H -1.408 1.277 -0.654", "H 2.295 2.866 -0.827", "H 0.448 1.407 -3.937", "H -1.139 -2.054 -1.217", "H -0.821 -1.777 2.428", "H -1.514 -2.629 0.267", "H 0.681 -0.680 -1.691", "H -0.302 -1.687 -3.270", "H 0.646 -2.629 -2.475", "H -1.755 -1.074 -0.060", "H 0.909 4.087 2.214", "H 0.659 3.419 0.834", "H -0.354 2.452 2.316", "H -0.217 -3.774 1.644", "H -1.691 -3.832 2.119"], "saddle 3": ["O -1.170 1.678 -1.137", "Si 0.152 1.498 -2.042", "O 1.322 2.485 -1.462", "O -0.106 1.911 -3.592", "O 0.628 -0.098 -1.936", "B 1.731 -0.882 -0.139", "F 1.086 -2.050 -0.123", "F 2.912 -0.821 -0.757", "O -1.027 0.464 1.253", "P 0.329 0.370 1.880", "O 0.466 -0.754 2.942", "O 1.426 0.117 0.746", "O 0.823 1.641 2.591", "O -2.218 -1.730 0.601", "O -1.473 -2.040 -1.796", "O 1.290 3.584 1.079", "O -0.726 -3.026 2.366", "H -1.197 1.269 -0.234", "H 2.208 2.484 -1.857", "H -0.760 1.433 -4.125", "H -1.831 -0.824 0.846", "H 0.013 -1.638 2.743", "H -0.760 -1.376 -1.911", "H 1.129 -0.457 -2.689", "H -1.720 -2.369 1.194", "H -1.937 -1.901 -0.389", "H -2.166 -1.788 -2.427", "H 1.302 3.237 0.154", "H 0.577 4.243 1.100", "H 1.001 2.478 1.971", "H -0.107 -3.701 2.039", "H -1.196 -3.438 3.111"], "the products' complex": ["O 1.980 0.664 1.128", "Si 2.789 -0.391 0.186", "O 4.376 -0.439 0.522", "O 2.479 0.100 -1.352", "O 2.224 -1.928 0.300", "B -1.365 -0.090 1.784", "F -2.462 -0.655 2.422", "F -0.324 0.191 2.688", "O -1.526 -0.687 -1.647", "P -1.212 -1.660 -0.555", "O -2.492 -2.560 -0.370", "O -0.033 -2.631 -0.886", "O -0.809 -1.004 0.782", "O 0.199 2.530 0.153", "O -1.801 1.218 1.197", "O 0.182 1.177 -2.056", "O -3.414 1.124 -0.746", "H 1.313 0.357 1.773", "H 4.867 0.378 0.702", "H 3.009 -0.254 -2.084", "H -0.528 0.445 -1.927", "H -2.419 -3.278 0.285", "H 0.845 -2.416 -0.448", "H 0.994 2.091 0.536", "H 0.316 3.490 0.245", "H 2.428 -2.479 1.073", "H -2.531 1.178 0.456", "H -1.049 1.789 0.837", "H 0.093 1.822 -1.277", "H 1.073 0.735 -1.895", "H -4.283 0.733 -0.563", "H -2.919 0.449 -1.262"]}, "run_times": ["search by a learned potential (OrbMol-v2) plus a model of solvation (32 atoms): 781 s on 32 vCPUs (Intel Xeon).", "convergence of saddles, with the descents to their ends, by B3LYP-D4 in C-PCM water, in PySCF, 4 runs (32 atoms): 879 to 1,387 s each on 16 vCPUs (AMD EPYC, Intel Xeon).", "relaxation of the lowest candidates by B3LYP-D4 in C-PCM water, in PySCF, 4 runs (32 atoms): 582 to 902 s each on 16 vCPUs (AMD EPYC, Intel Xeon).", "vibrations by B3LYP-D4 in C-PCM water, in PySCF, 7 runs (32 atoms): 1,020 to 1,961 s each on 32 vCPUs (AMD EPYC, Intel Xeon).", "def2-TZVPD single points in PySCF, in four functionals in SMD water, and in ωB97M-V also in C-PCM and a vacuum, 9 runs (32 atoms): 950 to 2,127 s each on 8 vCPUs (AMD EPYC).", "search by a learned potential (OrbMol-v2) plus a model of solvation, 4 runs (11 to 32 atoms): 91 to 1,449 s each on 16 vCPUs (AMD EPYC, Intel Xeon).", "relaxed scan of a bond by B3LYP-D4 in C-PCM water, in PySCF (32 atoms): 1,133 s on 16 vCPUs (Intel Xeon).", "relaxation of the lowest candidates by B3LYP-D4 in C-PCM water, in PySCF, 4 runs (8 to 11 atoms): 57 to 232 s each on 4 vCPUs (AMD EPYC).", "vibrations by B3LYP-D4 in C-PCM water, in PySCF, 4 runs (8 to 11 atoms): 62 to 215 s each on 4 vCPUs (AMD EPYC).", "relaxation of the lowest candidates by B3LYP-D4 in C-PCM water, in PySCF, 2 runs (21 atoms): 169 to 338 s each on 8 vCPUs (AMD EPYC).", "vibrations by B3LYP-D4 in C-PCM water, in PySCF, 2 runs (21 atoms): 319 to 357 s each on 16 vCPUs (AMD EPYC, Intel Xeon).", "def2-TZVPD single points in PySCF, in four functionals in SMD water, and in ωB97M-V also in C-PCM and a vacuum, 6 runs (8 to 21 atoms): 118 to 501 s each on 4 vCPUs (AMD EPYC, Intel Xeon).", "search by a learned potential (OrbMol-v2) plus a model of solvation, 3 runs (8 to 10 atoms): 161 to 421 s each on 4 vCPUs (AMD EPYC)."]}